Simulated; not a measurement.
{"formula": "Ce2Pt2In", "space_group": "P4/mbm", "property": "a calculation that gave no result", "of": {"calculation": "a slab", "settings": {"faces": 3, "most_electrons": 2100, "hybrid_electrons": 1200, "states": true, "thickness": 12, "hybrid": false}, "face": "(1 1 0)", "cut": "1 of 3"}, "method": {"name": "a slab, for the crystal as relaxed in r²SCAN", "program": "dft"}, "notes": ["The remaining notes are on the crystal's structure and ground state.", "r²SCAN leaves the 4f electron of trivalent Ce at the Fermi level, which can make an insulator a metal. A partly filled 4f shell has several states in r²SCAN, and a calculation can end in one that is up to 0.1 eV per atom above the lowest.", "r²SCAN can give a metal moments that are too large, or that the real one lacks, and can choose the wrong order."], "caution": "The crystal's structure or ground state is in some doubt; see the notes after the results.", "structure": {"cell": {"a": 7.853, "c": 3.818}, "sites": [["Ce", "4g", 0.1729, 0.6729, 0], ["Pt", "4h", 0.3689, 0.8689, 0.5], ["In", "2b", 0, 0, 0.5]], "relaxed_in": "r²SCAN", "starting_structure": "a calculated one from the Materials Project"}, "ground_state": {"method": "r²SCAN", "program": "dft", "energy_above_hull_meV_per_atom": 2, "magnetic_order": "antiferromagnetic"}, "notes_on_the_results": {"notes": ["The slab of (1 1 0) gave no values. A run needed more time or memory than it was given.", "The remaining notes are on the crystal's structure and ground state.", "In its magnetic order, a distortion shifts atoms by up to 0.02 Å, which is averaged out in the structure that is given."]}, "run_times": {"this_calculation": ["The learned potential PET-OMat, first guess at the structure, which DFT may not use (20 atoms): 15 s on 4 vCPUs (Intel Xeon).", "The learned potential PET-OMat, screening and relaxations of candidate slabs, 3 runs (at most 96 atoms): from 68 s (1 face) to 3.9 min (8 faces) on 16 vCPUs (AMD EPYC), summing to 6.3 min.", "r²SCAN relaxation in a fixed cell (80 atoms, 9 k-points, spin-polarised, cell with vacuum, 6 steps): 21 min on 16 vCPUs (AMD EPYC).", "r²SCAN relaxation in a fixed cell (80 atoms, 9 k-points, spin-polarised, cell with vacuum, 7 steps): 33 min on 32 vCPUs (AMD EPYC).", "r²SCAN single point (80 atoms, 25 k-points, spin-polarised, cell with vacuum): 39 min on 16 vCPUs (AMD EPYC).", "r²SCAN single point, 2 runs (spin-polarised): 12 min (20 atoms, 600 k-points) and 49 min (80 atoms, 25 k-points, cell with vacuum) on 32 vCPUs (AMD EPYC).", "r²SCAN relaxation in a fixed cell, with its SCF unconverged, 6 runs (40 atoms, spin-polarised, cell with vacuum): from 57 min to 91 min (both of those: 20 k-points) on 16 vCPUs (AMD EPYC), summing to 7.3 h.", "r²SCAN relaxation in a fixed cell, with its SCF unconverged, 2 runs (80 atoms, 15 k-points, spin-polarised, cell with vacuum): 28 to 44 min each on 32 vCPUs (AMD EPYC).", "r²SCAN relaxation in a fixed cell, unfinished (40 atoms, 25 k-points, spin-polarised, cell with vacuum): 5.0 h on 32 vCPUs (AMD EPYC).", "r²SCAN relaxation in a fixed cell, unfinished (40 atoms, 20 k-points, spin-polarised, cell with vacuum): 7.5 h on 16 vCPUs (AMD EPYC).", "r²SCAN relaxation in a fixed cell, out of memory, 4 runs (spin-polarised, cell with vacuum): from 2 s (40 atoms, 20 k-points) to 9 s (80 atoms, 15 k-points) on 32 vCPUs (AMD EPYC), summing to 16 s.", "Together these used 503 vCPU-hours."]}}